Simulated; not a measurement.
{"formula": "GeAs", "space_group": "R3m", "property": "relaxed structure and formation energy", "method": {"name": "r²SCAN+rVV10", "program": "dft", "known_error": "On layered crystals in our tests, it missed measured formation enthalpies by 0.08 eV per atom and volumes by 1.9% on average. Its competing phases and elements may have used any of our builds. Put on one zero, their energies agreed within 0.13 meV per atom in nine of ten, but about one magnetic run in fifty ended in another state."}, "notes": ["The hull is built from a list of measured and predicted phases of these elements, in the same method. Most of those were relaxed by a learned potential and then loosely by DFT, which in a few left the potential's cell as it was.", "A label such as Ge1 counts that element's sites, in the structure's order."], "caution": "Some of these results are doubtful; see the notes after them.", "structure": {"cell": {"a": 3.765, "c": 23.579}, "sites": [["Ge", "3a", 0, 0, 0], ["Ge", "3a", 0, 0, 0.104], ["As", "3a", 0, 0, 0.2858], ["As", "3a", 0, 0, 0.485]], "relaxed_in": "r²SCAN+rVV10", "before_relaxation": {"source": "a calculated one from the Alexandria database", "space_group": "Cm", "cell": {"a": 6.603, "b": 3.82, "c": 9.188, "beta": 110.44}, "sites": [["Ge", "2a", 0, 0, 0], ["Ge", "2a", 0.1405, 0, 0.2892], ["As", "2a", 0.2689, 0, 0.8669], ["As", "2a", 0.5387, 0, 0.4223]]}}, "values": {"formation_energy_eV_per_atom": -0.036, "energy_above_hull_meV_per_atom": 20, "cohesive_energy_eV_per_atom": 3.6, "band_gap_eV": 0.0, "states_at_fermi_level_per_eV_per_atom": 0.02, "unenhanced_sommerfeld_coefficient_mJ_per_K2_per_mol_of_atoms": 0.05, "density_g_per_cm3": 5.08, "volume_Å3_per_atom": 24.12, "magnetic_order": "none", "dimensions_of_bonding": 2, "is_polar": true, "nearest_neighbours_Å": {"Ge–As": 2.45}, "neighbours": {"Ge1": "3 As at 2.45 Å and 1 Ge at 2.45 Å [GeAs₃, with angles of 101°]", "Ge2": "3 As at 2.45 Å and 1 Ge at 2.45 Å [GeAs₃, with angles of 101°]", "As1": "3 Ge at 2.45 Å", "As2": "3 Ge at 2.45 Å"}, "lowest_mixture_of_other_formulas": [{"formula": "GeAs2", "space_group": "Pbam", "share_of_atoms": 0.75, "formation_energy_eV_per_atom": -0.059, "structure_is_from": "the Materials Project"}, {"formula": "Ge", "share_of_atoms": 0.25}], "energy_above_that_mixture_meV_per_atom": 9}, "measured": ["Measured on GeAs (monoclinic layered, C2/m): band gap 0.8 eV (single crystal, 77 K, scanning tunnelling spectroscopy).", "Measured on GeAs (tetragonal high-pressure phase (distorted NaCl), quenched, I4mm): density 6.1 g/cm³ (X-ray density)."], "notes_on_the_results": {"notes": ["DFT reaches this structure both by itself and after a learned potential has taken the relaxation's first steps. No distortion of lower symmetry was looked for, except any that an order of spins or orbitals brings, so the crystal may be unstable against one.", "The states at the Fermi level are averaged over about 0.1 eV. Its bands overlap so little that this average may be what gives it most of them, so they and the Sommerfeld coefficient are only rough.", "The crystal's relaxation began in space group Cm with 4 atoms in the primitive cell, and ended within 0.03 Å of the higher symmetry of space group R3m.", "Through its 3 As, each Ge shares corners with 6 Ge (Ge–As–Ge 101°).", "The strongest bonds, judged by their lengths, form layers, and the shortest contact between those is As–As at 3.84 Å.", "The formation energy is relative to diamond Ge and grey As.", "The crystal lies 20 meV per atom above another structure of this formula, one from the Materials Project in space group C2/m. That structure has a formation energy of −0.056 eV per atom and 23.5 Å³ per atom, and is listed with 12 atoms in its primitive cell. On its own mesh of k-points, that structure's gap is 0.8 eV in r²SCAN+rVV10 (a full calculation, which looks between those k-points, may find it up to 1 eV narrower, or closed). The Materials Project or the COD lists a sample in that space group.", "No moments survive from a start with parallel spins.", "It has no gap, as the valence and conduction bands overlap, by at least 0.09 eV.", "Its bands, in r²SCAN+rVV10, touch or overlap only slightly, and that functional can close a real gap."]}, "run_times": {"relaxation_and_ground_state": ["The learned potential PET-MAD, first guess at the structure, which DFT may not use (4 atoms): 15 s on 4 vCPUs (AMD EPYC).", "r²SCAN+rVV10 single point, 4 runs (4 atoms): from 7 s (120 k-points, light settings) to 12 s (100 k-points, spin-polarised) on 4 vCPUs (AMD EPYC), summing to 42 s.", "r²SCAN+rVV10 relaxation, 4 runs (4 atoms): from 13 s (100 k-points, 6 steps) to 25 s (192 k-points, 8 steps) on 4 vCPUs (AMD EPYC), summing to 74 s.", "r²SCAN+rVV10 relaxation, 2 runs (4 atoms): 10 s (400 k-points, 6 steps) and 45 s (2,268 k-points, 7 steps) on 16 vCPUs (AMD EPYC).", "r²SCAN+rVV10 single point with band energies, 2 runs (4 atoms, 512 k-points): 11 s (bands at 9 k-points) and 21 s (bands at 267 k-points) on 4 vCPUs (AMD EPYC).", "r²SCAN+rVV10 single point with band energies (4 atoms, 512 k-points, bands at 968 k-points): 14 s on 16 vCPUs (AMD EPYC).", "Together these used 29 vCPU-minutes."]}}